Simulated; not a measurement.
{"formula": "Zn3In2Se6", "space_group": "R3", "property": "point defect", "of": {"defect": "interstitial H"}, "method": {"name": "DD-RSH-CAM supercell at one k-point, with the atoms held where r²SCAN+rVV10 left them after a search in PBEsol, and corrected for its size", "program": "VASP 6.6.1, with our DFT code for the band gap and the permittivities, and pydefect 0.10.1 for the correction", "known_error": "Hydrogen's levels were 0.13 eV from measured ones on average in eight semiconductors."}, "notes": ["Charges from +1 to −1 were calculated, in a supercell of 55 atoms whose images lie 10.4 Å apart. There, at one mean-value k-point, away from Γ, VASP relaxed eleven defect structures with PBEsol, and then, with r²SCAN+rVV10, the best at each charge that the defect held. A relaxation stops, often at its first step in the second functional, once it is predicted to gain under 4 meV more in the first or 8 meV in the second, and that gain is counted. One that runs out of steps may have up to 50 meV left. The size correction (after Kumagai and Oba) uses a static permittivity of 9.7 to 11.1 by axis.", "Only its likeliest places were calculated, so a lower one may have been missed. Only the nearest neighbours are listed, so longer bonds may be left out.", "The remaining notes are on the crystal's structure and ground state.", "The gap in r²SCAN+rVV10 is typically 20 to 30% too narrow, by our tests."], "values": {"host_band_gap_eV": 2.31, "stable_charges": [1, -1], "transition_levels": [{"charges": "+1/-1", "above_valence_band_eV": 1.97, "below_conduction_band_eV": 0.34}]}, "structure": {"cell": {"a": 6.956, "c": 19.848}, "sites": [["Zn", "9b", 0.0016, 0.3139, 0], ["In", "3a", 0, 0, 0.1632], ["In", "3a", 0, 0, 0.4964], ["Se", "3a", 0, 0, 0.2957], ["Se", "3a", 0, 0, 0.6279], ["Se", "3a", 0, 0, 0.9503], ["Se", "9b", 0.0363, 0.3699, 0.456]], "relaxed_in": "r²SCAN+rVV10", "starting_structure": "a calculated one, made by putting other elements into a structure from the Materials Project or the Crystallography Open Database and relaxing it with the learned potential PET-OMat"}, "ground_state": {"method": "r²SCAN+rVV10", "program": "our DFT code", "energy_above_hull_meV_per_atom": 19, "magnetic_order": "none"}, "notes_on_the_results": {"notes": ["VASP then ran DD-RSH-CAM on three of the defect's structures and on the perfect cell, with the atoms held. Those are the states that were stable in r²SCAN or might become so, and the hybrid hasn't tested any other charge. The valence-band top is the perfect cell's highest level, moved by r²SCAN's step from its k-point to the true top, and the gap of 2.3 eV is DD-RSH-CAM's by our DFT code. DD-RSH-CAM's share of exact exchange falls from 100% at short range to 15% at long range, which is the inverse of the crystal's electronic permittivity, and is half way between at 0.4 Å.", "As the Fermi level rises through the gap, the defect's charge goes from +1 to −1. (+1/−1) lies 1.97 eV above the valence-band top and 0.34 eV below the conduction-band bottom. It takes more than one electron at once (negative U), and there the charge 0 lies 0.32 eV higher by a hydrogen-like estimate.", "Counting from the valence-band top, the study from r²SCAN+rVV10's energies, in HSE06's gap of 1.9 eV, has (+1/−1) at 1.53 eV. That puts (+1/−1) 0.35 eV below HSE06's conduction-band bottom.", "At a charge of +1, it has 1 Se at 1.52 Å. At a charge of −1, it has 2 In at 1.92 Å."]}, "run_times": {"this_property": ["Our DFT code, r²SCAN DFPT permittivity and Born charges with their ground state (11 atoms, 98 k-points, further k-points of its own for the field's response): 61 s on 16 vCPUs (AMD EPYC).", "Our DFT code, RPA@r²SCAN dielectric matrix at one q-point with its ground state (11 atoms, 4 k-points, 1,157 empty bands, 150 eV screening cutoff): 19 s on 16 vCPUs (Intel Xeon).", "Our DFT code, DD-RSH-CAM single point (11 atoms, 4×4×4 k-mesh): 3.2 min on 16 vCPUs (Intel Xeon).", "Our DFT code, r²SCAN single point, 2 runs (11 atoms): 11 s (50 k-points) and 24 s (162 k-points) on 4 vCPUs (AMD EPYC).", "Our DFT code, r²SCAN single point with band energies, 4 runs (11 atoms): from 11 s (50 k-points, bands at 3 k-points) to 28 s (81 k-points, bands at 4 k-points) on 4 vCPUs, summing to 77 s.", "Our DFT code, HSE06 single point (11 atoms, 4×4×4 k-mesh): 53 s on 16 vCPUs (AMD EPYC).", "Our DFT code, r²SCAN DFPT Γ-point phonons, permittivity and Born charges with their ground state (11 atoms, 98 k-points, further k-points of its own for the field's response): 72 s on 16 vCPUs (AMD EPYC).", "pydefect, finite-size charge corrections, 17 runs: 2 to 5 s each on 4 vCPUs, summing to 45 s.", "Its runs, timed or not, include those on the perfect crystal, and the semilocal search for the defect's structures."]}}